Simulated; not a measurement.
{"formula": "Sc8CoAu2", "space_group": "C2/m", "property": "magnetocrystalline anisotropy and orbital moments", "method": {"name": "r²SCAN with spin–orbit coupling, in the projected form, by second variation, summed by tetrahedra", "program": "dft", "known_error": "On 20 ferromagnetic metals in our tests, given their measured structures and orders, it had the measured easy direction for 16 and the anisotropy constant within a factor of two for 10, but another order can reverse its sign. r²SCAN has no unique form for spins that can tilt. On 60 random magnets with small cells, in the DFT code but with smearing, older PAW data and coarser k-meshes, the spin–orbit part in its multicollinear form, which we trust less, differed from the projected form's by a median of 21%, and had the other sign for 6. In the projected form, second variation came within 10% of self-consistent runs for 56 of the 58 of those that had both."}, "notes": ["The anisotropy is for 0 K, and includes the dipolar energy. We haven't tested the orbital moments against measurements.", "An element's sites are numbered as they come in the structure.", "The remaining notes are on the crystal's structure and ground state.", "r²SCAN puts the magnetic metals Cr, Fe and Co too low in energy beside many of their compounds, so one that has been made can seem unstable, most of all where that element is among its competing phases.", "r²SCAN can give a metal moments that are too large, or that the real one lacks, and can choose the wrong order."], "caution": "Some of these results are doubtful; see the notes after them.", "structure": {"cell": {"a": 15.944, "b": 4.794, "c": 6.367, "beta": 109.05}, "sites": [["Sc", "4i", 0.0947, 0, 0.4355], ["Sc", "4i", 0.1593, 0, 0.9581], ["Sc", "4i", 0.3024, 0, 0.7095], ["Sc", "4i", 0.4746, 0, 0.2086], ["Co", "2a", 0, 0, 0], ["Au", "4i", 0.3169, 0, 0.2981]], "relaxed_in": "r²SCAN", "starting_structure": "a guess, made by putting other elements into a known structure and scaling its cell"}, "values": {"anisotropy_constant_MJ_per_m3": 0.051, "anisotropy_energy_meV_per_magnetic_atom": 0.073, "easy_axis": "b", "hard_axis": "[1 0 0.23]", "direction_is_clear_of_the_k_point_error": false, "orbital_moments_μB": {"spins along b": {"Sc1": -0.001, "Sc2": -0.005, "Sc4": 0.004, "Co": 0.046}, "spins along [0.10 0 1]": {"Sc1": -0.009, "Sc2": -0.003, "Sc4": -0.004, "Co": 0.048}}}, "ground_state": {"method": "r²SCAN", "program": "dft", "energy_above_hull_meV_per_atom": 8, "magnetic_order": "ferromagnetic"}, "notes_on_the_results": {"notes": ["Spin–orbit coupling is added to the collinear state by second variation. In r²SCAN the spin moments within atomic spheres are Sc1 0.05, Sc2 −0.09, Co 1.29 μB.", "The easiest direction comes out as b. Spins along [0.10 0 1] cost 0.073 meV per magnetic atom more, and along [1 0 0.23], the hardest, 0.138. The barrier between the first two is K = 0.051 MJ/m³, to within about 0.027 from the k-points and how they are summed. K is too near its error, so which direction is easier isn't settled.", "In meV per magnetic atom, the energy along [0.10 0 1] less that along b is made of −0.0047 from spin–orbit coupling in second variation with smearing, +0.0771 from removing the smearing and +0.0002 from the dipolar fields between the atoms (without a sample's shape). Half the change in each element's spin–orbit energy is Sc −0.0067, Co −0.0374, Au +0.0162. That splits what two elements cause together equally between them, and would add up to the first part if second order were exact. Here the shares add up to −0.0279, which is far from it, so they are at best a rough guide to which element causes the anisotropy.", "Orbital moments are means over a site's atoms, projected on orthogonalised (Löwdin) atomic orbitals, in second variation, and positive where parallel to the atom's spin.", "The elements' parts add up to far more than the first part, as second order isn't enough, so second variation may be far off a self-consistent result.", "The dipolar part is summed over the spin density of the run without spin–orbit coupling. It leaves out each atom's field on itself, taking an atom to be all the points that lie nearest to it. With touching spheres as the atoms, it would be +0.001 meV per magnetic atom, in place of +0.000.", "In its projected form, r²SCAN sees the spin density only along the direction that is being tested, so a tilt of the spins away from that direction has no exchange field.", "The finest k-mesh has 1,800 points. The directions' energies are summed on it by tetrahedra, which have no smearing but converge more slowly with the k-mesh. The density, the spin and orbital moments and the elements' shares have a Gaussian smearing of 0.1 eV. The PAW data and the cutoff, of 561 eV, are the defaults of the DFT code."]}, "run_times": {"this_property": ["r²SCAN single point (11 atoms, 225 k-points, spin-polarised): 2.6 min on 8 vCPUs (Intel Xeon).", "NumPy and SciPy, dipolar sum over the spin density: 9 s on 8 vCPUs (Intel Xeon).", "r²SCAN single point with force-theorem magnetic anisotropy, continued from the converged state (11 atoms, 225 k-points, 1,800-point k-mesh for the non-self-consistent bands, spin-polarised): 27 min on 8 vCPUs (Intel Xeon).", "Together these used 4.0 vCPU-hours."]}}